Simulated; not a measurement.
{"formula": "ZnIn5", "space_group": "C2/m", "property": "plasma frequency and Fermi velocity", "method": {"name": "r²SCAN", "program": "The DFT code and BoltzTraP2 26.3.1", "known_error": "In our tests on 28 metals, its plasma frequencies missed the measured ones by 13% in the median and were mostly too high, most of all in the magnets Fe and FeSn, at 1.7 and 2.6 times the measured."}, "notes": ["BoltzTraP2 interpolated the bands from 9182 irreducible k-points. The sums over the Fermi surface are at 300 K, without spin–orbit coupling. The plasma frequency is Drude's, unscreened. All electrons are taken to have one mean free path λ, which isn't calculated. Correlations that make electrons heavier are left out."], "values": {"plasma_frequency_eV": 9.57, "rms_fermi_velocity_1e5_m_per_s": 14.1, "resistivity_times_mean_free_path_1e-16_ohm_m2": 7.94, "lowest_plasma_frequency_eV": 8.93, "highest_plasma_frequency_eV": 10.37, "resistivity_times_mean_free_path_along_best_axis_1e-16_ohm_m2": 6.95, "resistivity_times_mean_free_path_along_worst_axis_1e-16_ohm_m2": 8.81}, "structure": {"cell": {"a": 13.317, "b": 3.23, "c": 7.043, "beta": 104.21}, "sites": [["Zn", "2a", 0, 0, 0], ["In", "2c", 0, 0, 0.5], ["In", "4i", 0.3322, 0, 0.6818], ["In", "4i", 0.3485, 0, 0.1468]], "relaxed_in": "r²SCAN", "starting_structure": "a calculated one from the Alexandria database"}, "ground_state": {"method": "r²SCAN", "program": "dft", "energy_above_hull_meV_per_atom": 78, "magnetic_order": "none"}, "notes_on_the_results": {"notes": ["The plasma frequency is 10.37 eV along b, 9.33 at 18° from the normal to the ab plane and 8.93 at 18° from a, with a root mean square of 9.57. On their own k-mesh, these sums have 0.43 states per eV and atom at the Fermi level.", "The resistivity times λ is 6.95 × 10⁻¹⁶ Ω m² along b, 8.28 at 15° from the normal to the ab plane and 8.81 at 15° from a, with a harmonic mean of 7.94."]}, "run_times": {"this_property": ["r²SCAN single point with band energies (6 atoms, 288 k-points, bands at 148 k-points): 20 s on 4 vCPUs (AMD EPYC).", "r²SCAN single point with band energies, 12 runs (6 atoms, 288 k-points): from 8 s (bands at 414 k-points) to 73 s (bands at 2,296 k-points) on 16 vCPUs, summing to 4.8 min.", "BoltzTraP2, band interpolation and Boltzmann transport, 4 runs (6 atoms, 6 bands): from 9 s (414 irreducible k-points) to 57 s (2,953 irreducible k-points) on 4 vCPUs (AMD EPYC), summing to 90 s.", "BoltzTraP2, band interpolation and Boltzmann transport (6 atoms, 6 bands, 9,182 irreducible k-points): 3.7 min on 32 vCPUs (AMD EPYC).", "Together these used 3.4 vCPU-hours."]}}